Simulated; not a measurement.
{"formula": "Tl6OSe2", "space_group": "C2/m", "property": "orbital make-up of the electronic states", "method": {"name": "r²SCAN+rVV10, with Löwdin's projections of the states", "program": "our DFT code", "known_error": "In our tests on 61 crystals, our DFT code and VASP agreed within 0.05 eV on a centre and 1 point on a share nine times in ten, but another choice of orbitals often changes a share by 10 to 60% of itself, and typically moves a centre by 0.1 eV, or by 0.3 for an early metal's d and 0.7 for a metal's p."}, "notes": ["Our DFT code projects the states on free atoms' orbitals, made orthogonal by Löwdin's method, and our own script averages over energy, so counts and shares are approximate.", "A shell's centre is the mean energy of the middle 80% of its filled states, over all its element's atoms, and its marks are the means around their 10% and 90% points. Its count includes its share of the bonds, so a formally empty shell has one too.", "What a shell has below the lowest energy that is counted, as in the 2s bands of N, O and F, is left out, so its count can be short.", "Energies are from the valence-band top, and states are counted down to −12 eV, or −17 for Tl 6s. A shell may have gaps between its marks, so its centre is a mean and needn't be a level. Weight in a distant band can pull a mark far out, and the centre too.", "The shares of the highest filled and the lowest empty state are means over any states that are degenerate with them. Those within 0.3 eV can differ, since a flatter band nearby can outweigh that state.", "The rest of the states lies in shells that aren't named, such as most elements' outer s, or in no orbital, as between the atoms.", "These states are calculated without spin–orbit coupling, which would split Se 4p and Tl 6p, and could mix or swap the make-up of the band edges."], "caution": "The crystal's structure or ground state is in some doubt; see the notes after the results.", "structure": {"cell": {"a": 13.3, "b": 4.065, "c": 9.444, "beta": 100.95}, "sites": [["Tl", "4i", 0.0402, 0, 0.2632], ["Tl", "4i", 0.3618, 0, 0.4173], ["Tl", "4i", 0.3735, 0, 0.0328], ["O", "2a", 0, 0, 0], ["Se", "4i", 0.2897, 0, 0.718]], "relaxed_in": "r²SCAN+rVV10", "starting_structure": "a calculated one from the Alexandria database"}, "values": {"filled_shells": {"Tl 6s": {"electrons_per_atom": 1.7, "centre_eV": -5.36, "lower_mark_eV": -7.4, "upper_mark_eV": -1.6}, "Tl 6p": {"electrons_per_atom": 1.0, "centre_eV": -3.68, "lower_mark_eV": -7.8, "upper_mark_eV": -1.5}, "O 2p": {"electrons_per_atom": 4.9, "centre_eV": -2.92, "lower_mark_eV": -6.1, "upper_mark_eV": -1.5}, "Se 4p": {"electrons_per_atom": 4.5, "centre_eV": -2.65, "lower_mark_eV": -6.2, "upper_mark_eV": -1.2}}, "shares_within_0.3_eV_of_the_valence_band_top_percent": {"Tl 6s": 43, "Se 4p": 33, "Tl 6p": 17, "O 2p": 6, "the rest": 2}, "shares_within_0.3_eV_of_the_conduction_band_bottom_percent": {"Tl 6p": 75, "Tl 6s": 5, "Se 4p": 5, "O 2p": 3, "the rest": 13}, "shares_of_the_highest_filled_state_percent": {"Tl 6s": 48, "Se 4p": 35, "Tl 6p": 10, "O 2p": 6, "the rest": 1}, "shares_of_the_lowest_empty_state_percent": {"Tl 6p": 80, "O 2p": 3, "Se 4p": 3, "Tl 6s": 1, "the rest": 13}}, "ground_state": {"method": "r²SCAN+rVV10", "program": "our DFT code", "energy_above_hull_meV_per_atom": 38, "magnetic_order": "none"}, "notes_on_the_results": {"notes": ["The remaining notes are on the crystal's structure and ground state.", "In r²SCAN+rVV10, a gap as narrow as this crystal's is often half the real one, or less.", "Spin–orbit coupling takes the ground state's density of states at the Fermi level from 0.00 to 0.03 per eV per atom."]}, "run_times": {"this_property": ["Our DFT code, r²SCAN+rVV10 single point with density of states (9 atoms, 256 k-points, 1,176-point k-mesh for the density of states): 19 s on 16 vCPUs (AMD EPYC)."]}}